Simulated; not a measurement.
{"title": "In in place of Ga, by its depth in GaN(0001)-2×2 with Ga adatoms, strained by −3.0% in its plane", "sort": "surface segregation", "process": "epitaxy on GaN from the vapour, or its doping, pretreatment or contamination", "equation": "In (deep) + Ga (shallow) → In (shallow) + Ga (deep)", "surface": "GaN(0001)-2×2 with Ga adatoms, strained by −3.0% in its plane: the face that ends in Ga, with one adatom over a second-layer atom (the T4 site) and one rest atom in each 2×2 unit. It is clean.", "series": [{"series": "surface segregation, as the strain changes (dopant: In; its sublattice: cation sites; crystal: GaN; face: (0001)-2×2 with metal adatoms; cover: none)", "what_changes": "the strain", "here": "strained by −3.0% in its plane"}, {"series": "surface segregation, as the dopant changes (its sublattice: cation sites; crystal: GaN; face: (0001)-2×2 with metal adatoms; cover: none; strain: strained by −3.0% in its plane)", "what_changes": "the dopant", "here": "In"}, {"series": "surface segregation, as the face changes (dopant: In; its sublattice: cation sites; crystal: GaN; cover: none; strain: strained by −3.0% in its plane)", "what_changes": "the face", "here": "(0001)-2×2 with metal adatoms"}], "method": {"slab": "The slab has 10 atomic layers, and was built, before its strain, at the bulk's r²SCAN+rVV10 lattice constants. Its lowest two layers are held, as is the underside's ending of H on three dangling bonds in four and BF₃ on the fourth. The top's reconstruction and cover were chosen, and weren't tested against others. The dopant was relaxed from the lattice's sites. No other form, such as an interstitial, was searched for. For this record DFT relaxed all but the 45 held atoms of the slab's 144 (Ga₆₂InB₃N₆₀H₉F₉), in a periodic cell of 10.67 by 10.67 Å at 120° (0.99 nm²) that is 27.5 Å high.", "dft": "Plane-wave PAW DFT in our DFT code, with a cutoff of 570 eV (around which the plane waves fade out), a 2×2 mesh of k-points shifted from Γ by 0.5 and 0.5 of a step, Gaussian smearing of 0.02 eV and a dipole correction. Structures were converged on r²SCAN+rVV10's own forces, to 0.03 eV/Å unless a doubt says otherwise, by our optimiser, in which a learned potential only chooses the next point. Each energy is then a single point with a search for lower electronic states, magnetic ones included. The values in HSE06-D3(BJ), rev-vdW-DF2, RPBE and ωB97M-V are such single points on r²SCAN+rVV10's structures, and not those methods' own minima or saddles. RPBE has no dispersion term, so can put a state that dispersion binds, as it does a large adsorbed molecule, far too high.", "search": "Each slab was relaxed by DFT from the built lattice, with no search for rebuilt forms, so a lower form may exist."}, "known_errors": ["This sort of step missed our check against measurements. Against 6 measured segregation enthalpies on Si(001) and Ge(001), r²SCAN+rVV10 was off by 0.29 eV on average (53% of their mean size), and too low in 4. On the same structures the error was 0.30 eV (53%) in HSE06-D3(BJ), 0.26 eV (47%) in rev-vdW-DF2, 0.28 eV (51%) in RPBE. Of 9 differences over 0.3 eV between those cases, r²SCAN+rVV10 had the right sign in 8, and was off by 0.39 eV (72%) on average. The references are all one laboratory's, from growth that may not have reached equilibrium, and no compound was checked.", "On our structures, mostly of non-metals, VASP's single points repeated 133 of r²SCAN+rVV10's barriers to 0.008 eV on average (1% of their mean size), and 159 reaction energies to 0.012 eV (1%). A finer k-mesh moved such values by under 0.01 eV on average (under 1%), and by 0.17 eV at most.", "Segregation energies can depend more on the k-mesh than that average, where the dopant gives a carrier. A dopant can also give its carrier to the surface's own states, and its energy then needn't have levelled off by the deep reference's layer.", "Energies are electronic ones, extrapolated to no smearing, with no zero-point, thermal or entropy terms and no spin–orbit coupling. They hold for this slab and coverage, and the slab's size wasn't varied for this case."], "values": [{"quantity": "segregation energy to an adatom's place", "definition": "The neutral slab's energy with the In atom there, less that with it in the fifth atomic layer, so it's negative where the shallower site is favoured. There is one In atom to 99 Å² of the face, so neither state is the dilute bulk's. Where a layer has several such sites, the lowest counts.", "eV": {"r²SCAN+rVV10": -1.72, "HSE06-D3(BJ)": -1.72, "rev-vdW-DF2": -1.75, "RPBE": -1.83}, "agreement": "The slab's 3 methods with dispersion agree on the sign, and span 0.03 eV, or 2% of r²SCAN+rVV10's value. RPBE, without dispersion, has the same sign as r²SCAN+rVV10."}, {"quantity": "segregation energy to the top atomic layer (a site that bears an adatom)", "definition": "As for the value before, at this site.", "eV": {"r²SCAN+rVV10": -0.93, "HSE06-D3(BJ)": -0.88, "rev-vdW-DF2": -0.94, "RPBE": -0.94, "ωB97M-V": -0.85}, "agreement": "The slab's 4 methods with dispersion agree on the sign, and span 0.09 eV, or 10% of r²SCAN+rVV10's value. RPBE, without dispersion, has the same sign as r²SCAN+rVV10."}, {"quantity": "segregation energy to the top atomic layer (a threefold site)", "definition": "As for the value before, at this site.", "eV": {"r²SCAN+rVV10": -0.76, "HSE06-D3(BJ)": -0.65, "rev-vdW-DF2": -0.78, "RPBE": -0.79}, "agreement": "The slab's 3 methods with dispersion agree on the sign, and span 0.13 eV, or 17% of r²SCAN+rVV10's value. RPBE, without dispersion, has the same sign as r²SCAN+rVV10."}, {"quantity": "segregation energy to the third atomic layer", "definition": "As for the value before, at this site.", "eV": {"r²SCAN+rVV10": -0.04, "HSE06-D3(BJ)": -0.01, "rev-vdW-DF2": -0.06, "RPBE": -0.07, "ωB97M-V": 0.0}, "agreement": "The slab's 4 methods with dispersion span 0.06 eV. RPBE, without dispersion, has the same sign as r²SCAN+rVV10."}], "states": {"about": "All of these are r²SCAN+rVV10's, unless a key names another method. An atom's number is its place in the cell, and a bonded neighbour is any atom within about 1.3 times the sum of the covalent radii, which at a saddle can be a mere contact. A slab's gap and edges are those of the whole thin slab at its k-points, surface states and underside included, so they aren't the material's own. Those points omit Γ, so they can overstate even the slab's gap, and serve only to compare states. The dipole is the whole cell's, and is positive where its positive end is on top.", "each": [{"state": "In in an adatom's place", "formula": "Ga₆₂InB₃N₆₀H₉F₉", "forms_relaxed_by_dft": 1, "bonded_neighbours_Å": {"In143": "Ga6 2.63, Ga1 2.63, Ga4 2.63"}, "bader_charges_e": {"In143": 0.08}, "gap_eV": {"r²SCAN+rVV10": 1.11, "HSE06-D3(BJ)": 1.53}, "band_edges_from_the_vacuum_eV": {"r²SCAN+rVV10": {"highest_filled": -4.67, "lowest_empty": -3.56}, "HSE06-D3(BJ)": {"highest_filled": -4.73, "lowest_empty": -3.2}}, "dipole_e_Å": 1.37, "positions_Å": "Ga1 3.56 0.01 19.29; Ga4 6.22 1.54 19.29; Ga6 3.56 3.08 19.29; In143 4.45 1.55 21.23"}, {"state": "In in the top atomic layer (a site that bears an adatom)", "formula": "Ga₆₂InB₃N₆₀H₉F₉", "forms_relaxed_by_dft": 1, "bonded_neighbours_Å": {"In6": "N20 2.18, N17 2.18, N16 2.26, Ga143 2.62"}, "bader_charges_e": {"In6": 0.88}, "gap_eV": {"r²SCAN+rVV10": 1.23, "HSE06-D3(BJ)": 1.68}, "band_edges_from_the_vacuum_eV": {"r²SCAN+rVV10": {"highest_filled": -4.81, "lowest_empty": -3.59}, "HSE06-D3(BJ)": {"highest_filled": -4.89, "lowest_empty": -3.21}}, "dipole_e_Å": 1.36, "positions_Å": "In6 3.55 3.10 19.73; N16 4.48 1.49 18.44; N17 1.75 3.12 18.50; N20 4.43 4.67 18.50; Ga143 4.67 1.16 21.08"}, {"state": "In in the top atomic layer (a threefold site)", "formula": "Ga₆₂InB₃N₆₀H₉F₉", "forms_relaxed_by_dft": 1, "bonded_neighbours_Å": {"In3": "N17 2.15, N15 2.15, N13 2.15"}, "bader_charges_e": {"In3": 1.28}, "gap_eV": {"r²SCAN+rVV10": 1.05, "HSE06-D3(BJ)": 1.36}, "band_edges_from_the_vacuum_eV": {"r²SCAN+rVV10": {"highest_filled": -4.84, "lowest_empty": -3.8}, "HSE06-D3(BJ)": {"highest_filled": -4.89, "lowest_empty": -3.52}}, "dipole_e_Å": 1.41, "positions_Å": "In3 0.89 1.54 19.56; N13 1.82 -0.07 18.48; N15 -0.97 1.54 18.48; N17 1.82 3.16 18.48"}, {"state": "In in the third atomic layer", "formula": "Ga₆₂InB₃N₆₀H₉F₉", "forms_relaxed_by_dft": 2, "bonded_neighbours_Å": {"In29": "N42 2.08, N43 2.08, N39 2.10, N17 2.15"}, "bader_charges_e": {"In29": 1.57}, "gap_eV": {"r²SCAN+rVV10": 1.23, "HSE06-D3(BJ)": 1.69}, "band_edges_from_the_vacuum_eV": {"r²SCAN+rVV10": {"highest_filled": -4.8, "lowest_empty": -3.57}, "HSE06-D3(BJ)": {"highest_filled": -4.88, "lowest_empty": -3.19}}, "dipole_e_Å": 1.36, "positions_Å": "N17 1.79 3.09 18.86; In29 1.80 3.11 16.71; N39 0.84 1.45 15.86; N42 3.67 3.08 15.80; N43 0.83 4.72 15.80"}, {"state": "In in the fifth atomic layer", "formula": "Ga₆₂InB₃N₆₀H₉F₉", "forms_relaxed_by_dft": 2, "bonded_neighbours_Å": {"In51": "N65 2.08, N63 2.08, N61 2.08, N39 2.12"}, "bader_charges_e": {"In51": 1.58}, "gap_eV": {"r²SCAN+rVV10": 1.27, "HSE06-D3(BJ)": 1.74}, "band_edges_from_the_vacuum_eV": {"r²SCAN+rVV10": {"highest_filled": -4.82, "lowest_empty": -3.55}, "HSE06-D3(BJ)": {"highest_filled": -4.91, "lowest_empty": -3.16}}, "dipole_e_Å": 1.34, "positions_Å": "N39 0.89 1.54 16.14; In51 0.89 1.54 14.02; N61 1.84 -0.10 13.17; N63 -1.01 1.54 13.18; N65 1.84 3.19 13.18"}]}, "run_times": ["r²SCAN+rVV10 relaxation in our DFT code, with the learned potential PET-MAD choosing the steps, 7 runs (144 atoms): 134 to 480 s each on 16 vCPUs (AMD EPYC, Intel Xeon).", "r²SCAN+rVV10 single point in our DFT code, with a search for lower electronic states, 7 runs (144 atoms): 255 to 1,182 s each on 16 vCPUs (AMD EPYC, Intel Xeon).", "rev-vdW-DF2 single point in our DFT code, with a search for lower electronic states, 5 runs (144 atoms): 198 to 701 s each on 16 vCPUs (AMD EPYC, AMD EPYC 9755, Intel Xeon).", "RPBE single point in our DFT code, with a search for lower electronic states, 5 runs (144 atoms): 144 to 379 s each on 16 vCPUs (AMD EPYC, Intel Xeon).", "HSE06-D3(BJ) single point in our DFT code, with a search for lower electronic states, 5 runs (144 atoms): 894 to 5,285 s each on 16 vCPUs (AMD EPYC, Intel Xeon).", "ωB97M-V single point in our DFT code, with a search for lower electronic states, 3 runs (144 atoms): 3,196 to 3,817 s each on 16 vCPUs (AMD EPYC)."]}